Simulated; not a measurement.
{"formula": "Sc5HfAl3", "space_group": "P6_3/mcm", "property": "plasma frequency and Fermi velocity", "method": {"name": "r²SCAN", "program": "The DFT code and BoltzTraP2 26.3.1", "known_error": "In our tests on 28 metals, its plasma frequencies missed the measured ones by 13% in the median and were mostly too high, most of all in the magnets Fe and FeSn, at 1.7 and 2.6 times the measured."}, "notes": ["BoltzTraP2 interpolated the bands from 198 irreducible k-points. The sums over the Fermi surface are at 300 K, without spin–orbit coupling. The plasma frequency is Drude's, unscreened. All electrons are taken to have one mean free path λ, which isn't calculated. Correlations that make electrons heavier are left out.", "These are the figures of the magnetic order that is given, and can change much with that order."], "caution": "The crystal's structure or ground state is in some doubt; see the notes after the results.", "values": {"plasma_frequency_eV": 2.24, "rms_fermi_velocity_1e5_m_per_s": 2.12, "resistivity_times_mean_free_path_1e-16_ohm_m2": 23.2, "lowest_plasma_frequency_eV": 1.62, "highest_plasma_frequency_eV": 3.12, "resistivity_times_mean_free_path_along_best_axis_1e-16_ohm_m2": 12.0, "resistivity_times_mean_free_path_along_worst_axis_1e-16_ohm_m2": 43.4, "spin_polarisation_of_current_percent": 9}, "structure": {"cell": {"a": 8.438, "c": 6.108}, "sites": [["Sc", "4d", "1/3", "2/3", 0], ["Sc", "6g", 0.3336, 0, 0.25], ["Hf", "2b", 0, 0, 0], ["Al", "6g", 0.6699, 0, 0.25]], "relaxed_in": "r²SCAN", "starting_structure": "a calculated one from the Alexandria database"}, "ground_state": {"method": "r²SCAN", "program": "dft", "energy_above_hull_meV_per_atom": 19, "magnetic_order": "ferrimagnetic", "kind_of_order_is_decided_in_this_method": false}, "notes_on_the_results": {"notes": ["The plasma frequency is 1.62 eV in the ab plane and 3.12 along c, with a root mean square of 2.24.", "The resistivity times λ is 43.4 × 10⁻¹⁶ Ω m² in the ab plane and 12.0 along c, with a harmonic mean of 23.2.", "The mean plasma frequency is 1.65 eV for the majority spin and 1.51 eV for the minority spin, which add in squares. In these sums the two spins have 0.64 and 0.25 states per eV and atom, with root-mean-square velocities of 1.84 and 2.70 × 10⁵ m/s. With one relaxation time, the current's spin polarisation is 9%, in favour of the majority spin.", "The remaining notes are on the crystal's structure and ground state.", "The magnetic order is undecided, since the lowest states are too close to rank with confidence. DFT often gives a metal weak moments that the real one lacks, so this one's may not be real."]}, "run_times": {"this_property": ["r²SCAN single point with band energies, 5 runs (18 atoms, 288 k-points, spin-polarised): from 40 s (bands at 44 k-points) to 83 s (bands at 320 k-points) on 16 vCPUs (AMD EPYC), summing to 5.0 min.", "BoltzTraP2, band interpolation and Boltzmann transport, 3 runs (18 atoms): from 4 s (24 bands, 44 irreducible k-points) to 5 s (24 bands, 198 irreducible k-points) on 4 vCPUs (AMD EPYC), summing to 14 s.", "Together these used 82 vCPU-minutes."]}}